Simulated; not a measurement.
{"formula": "C12H17Cl2N2O3Re", "space_group": "P1", "property": "band gap", "method": {"name": "HSE06, without phonons or spin–orbit coupling, but for the values that name the coupling", "program": "dft", "known_error": ""}, "notes": ["The change that spin–orbit coupling makes to the gap is from HSE06 made self-consistent with it.", "Coordinates of k are in the reciprocal axes of the conventional cell."], "caution": "The crystal's structure or ground state is in some doubt; see the notes after the results.", "structure": {"cell": {"a": 6.724, "b": 11.093, "c": 11.417, "alpha": 113.72, "beta": 96.63, "gamma": 96.19}, "sites": [["N", "1a", -0.0173, -0.0029, 0.0022], ["N", "1a", 0.0394, 0.3366, 0.6506], ["N", "1a", 0.1209, 0.1945, 0.2467], ["N", "1a", 0.1804, 0.5248, 0.894], ["H", "1a", 0.0767, 0.532, 0.1815], ["H", "1a", 0.0732, 0.6591, 0.1262], ["H", "1a", 0.1233, 0.9299, 0.8431], ["H", "1a", 0.2277, 0.497, 0.496], ["H", "1a", 0.2033, 0.3906, 0.9805], ["H", "1a", 0.3189, 0.7026, 0.3846], ["H", "1a", 0.3067, 0.8207, 0.3168], ["H", "1a", 0.2433, 0.6237, 0.9456], ["H", "1a", 0.2798, 0.0237, 0.4952], ["H", "1a", 0.3704, 0.2884, 0.3924], ["H", "1a", 0.4489, 0.674, 0.1288], ["H", "1a", 0.4434, 0.4292, 0.8791], ["H", "1a", 0.4228, 0.4774, 0.255], ["H", "1a", 0.4157, 0.5255, 0.7888], ["H", "1a", 0.5445, 0.7871, 0.3675], ["H", "1a", 0.4731, 0.2239, 0.6892], ["H", "1a", 0.4924, 0.4413, 0.1011], ["H", "1a", 0.4381, 0.8825, 0.6105], ["H", "1a", 0.5012, 0.0437, 0.7408], ["H", "1a", 0.6482, 0.5653, 0.2413], ["H", "1a", 0.6092, 0.008, 0.5984], ["H", "1a", 0.6989, 0.7247, 0.5671], ["H", "1a", 0.6978, 0.3132, 0.1957], ["H", "1a", 0.6831, 0.8826, 0.7898], ["H", "1a", 0.7325, 0.0177, 0.0964], ["H", "1a", 0.7427, 0.1123, 0.0047], ["H", "1a", 0.7799, 0.2381, 0.5143], ["H", "1a", 0.867, 0.8477, 0.5481], ["H", "1a", 0.8425, 0.1321, 0.8546], ["H", "1a", 0.8788, 0.5072, 0.3992], ["H", "1a", 0.9461, 0.7794, 0.6582], ["H", "1a", 0.9126, 0.8991, 0.9635], ["H", "1a", 0.9214, 0.0291, 0.4095], ["H", "1a", 0.9917, 0.0681, 0.7357], ["Re", "1a", 0.2304, 0.0155, 0.15], ["Re", "1a", 0.9332, 0.516, 0.7489], ["C", "1a", 0.0121, 0.1137, 0.4919], ["C", "1a", 0.0625, 0.0211, 0.8955], ["C", "1a", 0.1159, 0.4695, 0.9854], ["C", "1a", 0.1415, 0.4145, 0.4097], ["C", "1a", 0.151, 0.5766, 0.1245], ["C", "1a", 0.2228, 0.2999, 0.3535], ["C", "1a", 0.2111, 0.1115, 0.5398], ["C", "1a", 0.2294, 0.3335, 0.702], ["C", "1a", 0.2509, 0.1293, 0.9563], ["C", "1a", 0.3871, 0.742, 0.3218], ["C", "1a", 0.3334, 0.4555, 0.8191], ["C", "1a", 0.3202, 0.2222, 0.6462], ["C", "1a", 0.3751, 0.6303, 0.1869], ["C", "1a", 0.49, 0.5219, 0.1955], ["C", "1a", 0.5611, 0.9669, 0.6654], ["C", "1a", 0.7391, 0.923, 0.7241], ["C", "1a", 0.8177, 0.8123, 0.6187], ["C", "1a", 0.8354, 0.0811, 0.0688], ["C", "1a", 0.8458, 0.3121, 0.2434], ["C", "1a", 0.8954, 0.4005, 0.9396], ["C", "1a", 0.9076, 0.0437, 0.8021], ["C", "1a", 0.9375, 0.2007, 0.189], ["C", "1a", 0.9482, 0.4196, 0.3551], ["C", "1a", 0.9313, 0.2284, 0.549], ["O", "1a", 0.0671, 0.9248, 0.1959], ["O", "1a", 0.1043, 0.6076, 0.7086], ["O", "1a", 0.3102, 0.2017, 0.9066], ["O", "1a", 0.3461, 0.1299, 0.0635], ["O", "1a", 0.8071, 0.4048, 0.833], ["O", "1a", 0.8123, 0.3444, 0.9973], ["Cl", "1a", 0.3806, 0.8444, 0.0051], ["Cl", "1a", 0.531, 0.0748, 0.301], ["Cl", "1a", 0.6383, 0.4623, 0.5944], ["Cl", "1a", 0.7838, 0.6886, 0.8932]], "relaxed_in": "r²SCAN+rVV10", "starting_structure": "a measured one from the Crystallography Open Database"}, "values": {"band_gap_eV": 2.62, "gap_type": "direct", "valence_top_at": "zone-boundary point k = (0.5, 0.5, −0.5)", "conduction_bottom_at": "zone-boundary point k = (0.5, 0.5, −0.5)", "least_direct_gap_eV": 2.62, "band_gap_with_spin_orbit_eV": 2.65, "least_direct_gap_with_spin_orbit_eV": 2.65}, "ground_state": {"method": "r²SCAN+rVV10", "program": "dft", "energy_above_hull_meV_per_atom": 182, "band_gap_eV": 1.4, "band_gap_with_spin_orbit_eV": 1.41, "magnetic_order": "none"}, "notes_on_the_results": {"notes": ["The remaining notes are on the crystal's structure and ground state.", "The crystal's relaxation moved far from the starting structure.", "Its volume ends 5% smaller than in the measured structure from which it began. The calculation leaves out thermal and zero-point expansion."]}, "run_times": {"this_property": ["HSE06 single point with band energies, 2 runs (74 atoms): 39 s (8 k-points, bands at 1 k-point) and 77 s (12 k-points, bands at 4 k-points) on 32 vCPUs (Intel Xeon).", "HSE06+SOC single point with band energies (74 atoms, 8 k-points, bands at 1 k-point): 5.8 min on 32 vCPUs (Intel Xeon).", "Together these used 4.1 vCPU-hours."]}}